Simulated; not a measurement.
{"formula": "Sr3NiFe2O9", "space_group": "P-3m1", "property": "magnetic moments under pressure", "method": {"name": "r²SCAN+U (U = 2.4 eV on Ni and 2.5 eV on Fe), from cells of slightly less and more volume with the shape and atoms relaxed, at 0 K", "program": "dft", "known_error": "In our tests of r²SCAN on three strongly magnetic metals, the net moment's fall with pressure was within 12% of the measured one in two of them, but three times too small in YFe₂, and in 29 crystals whose d ln m/d ln V was 1 or more, another meta-GGA found no magnetic order in half, and typically differed by a factor of two in the rest."}, "notes": ["The remaining notes are on the crystal's structure and ground state.", "r²SCAN+U can choose the wrong magnetic order, or give one to a crystal that really has none."], "caution": "The crystal's structure or ground state is in some doubt; see the notes after the results.", "structure": {"cell": {"a": 5.413, "c": 6.642}, "sites": [["Sr", "1a", 0, 0, 0], ["Sr", "2d", "1/3", "2/3", 0.3346], ["Ni", "1b", 0, 0, 0.5], ["Fe", "2d", "1/3", "2/3", 0.8299], ["O", "3e", 0.5, 0, 0], ["O", "6i", 0.1694, 0.8306, 0.6711]], "relaxed_in": "r²SCAN+U (U = 2.4 eV on Ni and 2.5 eV on Fe)", "starting_structure": "a calculated one from the Alexandria database"}, "values": {"log_moment_slope_with_log_volume": 0.67, "hydrostatic_bulk_modulus_GPa": 147}, "ground_state": {"method": "r²SCAN+U", "program": "dft", "energy_above_hull_meV_per_atom": 34, "magnetic_order": "ferromagnetic"}, "notes_on_the_results": {"notes": ["With 2% less and more volume (steps of 0.02 in ln V), and the shape and atoms relaxed, in the same magnetic order, the pressure changes by +3.07 and −2.80 GPa, which is a bulk modulus of 147 GPa. Each 1% of volume changes a by 0.33% and c by 0.34%.", "The integral of the spin density's size, which is 0.66 μB per atom, changes by −1.35% when squeezed and by +1.35% when stretched, so d ln m/d ln V is 0.67. The net moment changes by −0.111 and +0.099 μB per formula unit.", "The remaining notes are on the crystal's structure and ground state.", "The crystal comes out as a metal with its U, which suits insulators: a U favours moments, and an order of charges or orbitals that would open a gap can be missed."]}, "run_times": {"this_property": ["r²SCAN+U relaxation in a fixed cell, 5 runs (15 atoms, 486 k-points, spin-polarised): from 23 s (3 steps) to 49 s (4 steps) on 16 vCPUs (Intel Xeon), summing to 3.3 min."]}}